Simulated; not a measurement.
{"formula": "CuAlSeS", "space_group": "I2_12_12_1", "property": "point defect", "of": {"defect": "Se on S's site"}, "method": {"name": "r²SCAN supercell at one k-point, searched from several starting structures in PBEsol, corrected for its size, and set against HSE06's band edges", "program": "VASP 6.6.1, with our DFT code for the band edges and the permittivity, and pydefect 0.10.1 for the correction"}, "notes": ["Charges from +2 to −2 were calculated, in a supercell of 48 atoms whose images lie 10.2 Å apart. There, at one mean-value k-point, away from Γ, VASP relaxed 14 defect structures with PBEsol, and then, with r²SCAN, the best at each charge that the defect held. A relaxation stops, often at its first step in the second functional, once it is predicted to gain under 4 meV more in the first or 8 meV in the second, and that gain is counted. One that runs out of steps may have up to 50 meV left. The size correction (after Kumagai and Oba) uses a static permittivity of 8.3 to 8.6 by axis.", "An electron that might trap itself beside it wasn't sought. Only the nearest neighbours are listed, so longer bonds may be left out. HSE06 often makes so wide a gap too narrow, by a few tenths of an eV or, in the widest, by over 2 eV, so levels may lie further from one edge or both than is given, and one just inside the true gap may be missed. The edges' error also passes into the formation energies of charged states, and of those with a shallow or localised carrier.", "The remaining notes are on the crystal's structure and ground state.", "r²SCAN puts Cu's and Ag's filled d levels too high, so such a compound's gap is typically 0.6 to 1.1 eV too narrow, and can close."], "structure": {"cell": {"a": 5.447, "b": 5.436, "c": 10.765}, "sites": [["Cu", "4c", 0, 0.25, 0.1395], ["Al", "4c", 0, 0.25, 0.6297], ["Se", "4b", 0.25, 0.4978, 0], ["S", "4a", 0.2614, 0, 0.25]], "relaxed_in": "r²SCAN", "starting_structure": "a calculated one from the Materials Project"}, "values": {"host_band_gap_eV": 2.62, "stable_charges": [0], "transition_levels": [], "formation_energy_with_fermi_level_at_valence_band_top_eV": {"0": -0.02}, "formation_energy_with_fermi_level_in_mid_gap_eV": -0.02, "growth_for_these_energies": {"favours_the_defect": "most", "chemical_potentials_from_elements_at_0_K_eV": {"Se": 0.0, "S": -0.43}, "in_equilibrium_with": ["the phases into which the crystal would decompose, in its place", "solid CuAlS₂ from the Materials Project", "solid CuAlSe₂ from the Materials Project"]}}, "ground_state": {"method": "r²SCAN", "program": "our DFT code", "energy_above_hull_meV_per_atom": 9, "magnetic_order": "none"}, "notes_on_the_results": {"notes": ["Aligned by the mean electrostatic potential, HSE06's valence-band top lies 0.76 eV below r²SCAN's, and its conduction-band bottom 0.04 eV above r²SCAN's, whose gap is 1.83 eV with the supercell's settings. Unless it is said below, a deep level stays put while those edges move, so its depth changes by that edge's shift.", "The defect is neutral at every Fermi level, with no level in the gap.", "At a charge of 0, it has 2 Al at 2.39 Å and 2 Cu at 2.42 Å, where S had 2 Al at 2.28 Å and 2 Cu at 2.30 Å.", "These energies put the crystal 9 meV per atom above its competing phases of other formulas, which is within the functional's error, so it is taken as level with them, which narrows the chemical potentials' range or fixes them.", "When neutral it costs about nothing, so it mixes freely with the host."], "on_the_method": {"known_error": "This sort of defect wasn't checked systematically, but donors' levels deeper than 0.1 eV were 0.4 eV from measured ones on average, and anion vacancies' 0.6 eV; formation energies were 0.5 eV off for Schottky and Frenkel pairs, nearly all in halides, and a like calculation of neutral oxygen vacancies was 0.8 eV off."}}, "run_times": {"this_property": ["Our DFT code, r²SCAN single point (8 atoms, 72 k-points): 6 s on 4 vCPUs (AMD EPYC 9R45).", "Our DFT code, HSE06 single point with band energies (8 atoms, 75 k-points, bands at 3 k-points): 55 s on 16 vCPUs (AMD EPYC).", "Our DFT code, r²SCAN single point with band energies (8 atoms, 128 k-points, bands at 4 k-points): 11 s on 4 vCPUs (AMD EPYC).", "Our DFT code, r²SCAN DFPT Γ-point phonons, permittivity and Born charges with their ground state (8 atoms, 96 k-points, further k-points of its own for the field's response): 32 s on 16 vCPUs (AMD EPYC).", "pydefect, finite-size charge corrections, 11 runs: 1 to 2 s each on 4 vCPUs (AMD EPYC), summing to 21 s.", "Its runs, timed or not, include those on the perfect crystal, and any on an element, but not those behind its hull of competing phases."]}}